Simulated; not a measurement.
{"series": "Capture at the (+2/+1) level of F_O in wurtzite ZnO, alone and with a neighbouring defect", "what_changes": "the neighbour", "about": "These values are gathered from the members' own records, and the series may have further members that aren't given here. A pair of members is compared in the methods that have both. The methods disagree on it if two put it in opposite orders, each by more than any stated margin, and it's otherwise too close to tell if one is within that margin. Signs are counted likewise. A percentage is null where the mean size is within the margin. Agreement between methods doesn't show that they're right.", "quantities": [{"quantity": "the level above the valence band, in eV", "methods_and_checks": ["DFT, in supercells of 120 to 224 sites, with the screened hybrid HSE06, r²SCAN with 1/ε∞ of exact exchange (DD-r²SCAN), the middle-range hybrid HISS and plain r²SCAN. Each has its own band edges and its own curves, along the line between the two charges' minima. A small v is a vacancy. HSE06's levels passed their lab check, missing 55 measured ones, mostly in Si, Ge and GaN, by 0.13 eV on average (10% of the gap), while HISS's and r²SCAN's failed it. HSE06's differences within a host missed by 0.14 eV, nearly their own mean size, its only three in oxides were about 0.4 eV too shallow, and no gate oxide or silicon nitride was checked."], "members": [{"member": "F_O–v_O", "note": "+2 is never the stable charge. Its own record has further notes. It's outside the gap in r²SCAN.", "HSE06": 0.86, "DD-r²SCAN": 1.41, "HISS": 1.51, "r²SCAN": -0.07}, {"member": "F_O–Sn_Zn", "note": "+2 is never the stable charge. Its own record has further notes.", "HSE06": 0.99, "DD-r²SCAN": 1.39, "HISS": 1.49, "r²SCAN": 0.12}], "agreement": {"margin": 0.03, "all methods": {"on_each_member's_sign": {"agree": 1, "disagree": 1}, "on_each_pair's_order": {"agree": 0, "disagree": 0, "too_close_to_tell": 1}}, "DD-r²SCAN against HSE06": {"on_each_member's_sign": {"agree": 2, "disagree": 0}, "on_each_pair's_order": {"agree": 0, "disagree": 0, "too_close_to_tell": 1}, "mean_difference": 0.475, "mean_absolute_difference_as_percent_of_the_mean_size": 51.4, "mean_absolute_difference_in_changes_between_members_as_percent_of_their_mean_size": 115.4}, "HISS against HSE06": {"on_each_member's_sign": {"agree": 2, "disagree": 0}, "on_each_pair's_order": {"agree": 0, "disagree": 0, "too_close_to_tell": 1}, "mean_difference": 0.575, "mean_absolute_difference_as_percent_of_the_mean_size": 62.2, "mean_absolute_difference_in_changes_between_members_as_percent_of_their_mean_size": 115.4}, "r²SCAN against HSE06": {"on_each_member's_sign": {"agree": 1, "disagree": 1}, "on_each_pair's_order": {"agree": 1, "disagree": 0}, "mean_difference": -0.9, "mean_absolute_difference_as_percent_of_the_mean_size": 97.3, "mean_absolute_difference_in_changes_between_members_as_percent_of_their_mean_size": 46.2}}}, {"quantity": "the mean of the two charges' relaxation energies, in eV", "methods_and_checks": ["DFT, in supercells of 120 to 224 sites, with the screened hybrid HSE06, r²SCAN with 1/ε∞ of exact exchange (DD-r²SCAN), the middle-range hybrid HISS and plain r²SCAN. Each has its own band edges and its own curves, along the line between the two charges' minima. A small v is a vacancy. These missed their lab check: 20 in HSE06, mostly in GaN, were too large by 0.17 eV on average (53% of their mean), as an offset and not a factor, though changes within a host were good to 28%."], "members": [{"member": "F_O–v_O", "note": "+2 is never the stable charge. Its own record has further notes. r²SCAN's rests on an extended curve.", "HSE06": 1.1, "DD-r²SCAN": 1.19, "HISS": 1.28, "r²SCAN": 0.89}, {"member": "F_O–Sn_Zn", "note": "+2 is never the stable charge. Its own record has further notes. r²SCAN's rests on an extended curve.", "HSE06": 1.0, "DD-r²SCAN": 1.04, "HISS": 1.14, "r²SCAN": 0.79}], "agreement": {"margin": 0.03, "all methods": {"on_each_member's_sign": {"agree": 2, "disagree": 0}, "on_each_pair's_order": {"agree": 1, "disagree": 0}}, "DD-r²SCAN against HSE06": {"on_each_member's_sign": {"agree": 2, "disagree": 0}, "on_each_pair's_order": {"agree": 1, "disagree": 0}, "mean_difference": 0.065, "mean_absolute_difference_as_percent_of_the_mean_size": 6.2, "mean_absolute_difference_in_changes_between_members_as_percent_of_their_mean_size": 50.0}, "HISS against HSE06": {"on_each_member's_sign": {"agree": 2, "disagree": 0}, "on_each_pair's_order": {"agree": 1, "disagree": 0}, "mean_absolute_difference_as_percent_of_the_mean_size": 15.2, "mean_absolute_difference_in_changes_between_members_as_percent_of_their_mean_size": 40.0}, "r²SCAN against HSE06": {"on_each_member's_sign": {"agree": 2, "disagree": 0}, "on_each_pair's_order": {"agree": 1, "disagree": 0}, "mean_difference": -0.21, "mean_absolute_difference_as_percent_of_the_mean_size": 20.0, "mean_absolute_difference_in_changes_between_members_as_percent_of_their_mean_size": 0.0}}}, {"quantity": "the classical barrier to capturing an electron, in eV, where the level is in the gap and the curves give one under 2.5", "methods_and_checks": ["DFT, in supercells of 120 to 224 sites, with the screened hybrid HSE06, r²SCAN with 1/ε∞ of exact exchange (DD-r²SCAN), the middle-range hybrid HISS and plain r²SCAN. Each has its own band edges and its own curves, along the line between the two charges' minima. A small v is a vacancy. These missed their lab check: half of 16 in HSE06 were 0.12 to 2.3 eV where the measured activation energy is under 0.09, so a high one doesn't show that the real capture is slow."], "members": [{"member": "F_O–v_O", "note": "+2 is never the stable charge. Its own record has further notes."}, {"member": "F_O–Sn_Zn", "note": "+2 is never the stable charge. Its own record has further notes. HSE06's, HISS's and r²SCAN's rest on an extended curve.", "HSE06": 0.09, "r²SCAN": 0.04}]}, {"quantity": "the classical barrier to capturing a hole, in eV, where the level is in the gap and the curves give one under 2.5", "methods_and_checks": ["DFT, in supercells of 120 to 224 sites, with the screened hybrid HSE06, r²SCAN with 1/ε∞ of exact exchange (DD-r²SCAN), the middle-range hybrid HISS and plain r²SCAN. Each has its own band edges and its own curves, along the line between the two charges' minima. A small v is a vacancy. These missed their lab check: half of 16 in HSE06 were 0.12 to 2.3 eV where the measured activation energy is under 0.09, so a high one doesn't show that the real capture is slow."], "members": [{"member": "F_O–v_O", "note": "+2 is never the stable charge. Its own record has further notes. DD-r²SCAN's rests on an extended curve.", "HSE06": 0.01, "DD-r²SCAN": 0.02, "HISS": 0.01}, {"member": "F_O–Sn_Zn", "note": "+2 is never the stable charge. Its own record has further notes.", "HSE06": 0.0, "DD-r²SCAN": 0.05, "HISS": 0.04}]}]}